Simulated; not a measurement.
{"formula": "Ag3Zn7Al2", "space_group": "P2/m", "property": "optical response and colour of a metal", "method": {"name": "r²SCAN", "program": "dft", "known_error": "In our tests on 21 metals, its reflectance near 633 nm missed the measured one by 4 percentage points in the median, but by 19 to 28 in copper, TiN and AuAl₂, and in an earlier test by 38 in VN."}, "notes": ["The spectrum is that of independent particles, without local fields or spin–orbit coupling. The free electrons' damping isn't calculated, but taken as 0.1 eV. The transitions between bands are smeared by 0.1 eV, and their lifetimes, which would smooth peaks and dips, are left out.", "A reflectance is a flat surface's at normal incidence, and the colour is that of its mirror reflection in daylight. They and ε are means over polarisations. The film is free-standing and has that mean ε, and the sunlight is AM1.5G. The sphere is far smaller than the wavelength, and a value for a range is a mean over photon energy.", "r²SCAN puts the filled d bands of Ag too high, so any transitions from them begin too low, in a true metal by some tenths of an eV.", "The lowest plasmon is taken as the first energy at which ε₁ rises through zero with an ε₂ under 2, or under 5 if that zero is sharp. The strongest peak of energy loss can lie far higher. Over 8 eV ε₁ often grazes zero, so the plasmon can be many eV wide, and another zero could have counted. Its energy hasn't been tested against measurement."], "structure": {"cell": {"a": 4.427, "b": 2.752, "c": 15.867, "beta": 97.99}, "sites": [["Ag", "1a", 0, 0, 0], ["Ag", "2n", 0.2973, 0.5, 0.6232], ["Zn", "1e", 0.5, 0.5, 0], ["Zn", "2m", 0.233, 0, 0.4614], ["Zn", "2m", 0.2923, 0, 0.8517], ["Zn", "2n", 0.2193, 0.5, 0.1557], ["Al", "2m", 0.1681, 0, 0.2963]], "relaxed_in": "r²SCAN", "starting_structure": "a calculated one from the Alexandria database"}, "values": {"unscreened_plasma_energy_of_free_electrons_eV": 6.22, "least_unscreened_plasma_energy_over_polarisations_eV": 5.81, "polarisation_of_plasmon_and_onset": "none, as they are those of the mean ε", "lowest_plasmon_eV": 11.81, "interband_onset_eV": null, "reflectance_percent": {"450 nm": 79, "550 nm": 80, "633 nm": 79, "650 nm": 78}, "permittivity_at_633_nm": {"ε1": -29, "ε2": 30}, "interband_ε2": {"0.5 eV": 112, "0.75 eV": 81, "1 eV": 76, "1.25 eV": 62, "1.5 eV": 48, "2 eV": 28, "3 eV": 9.7, "5 eV": 2.4}, "plasmonic_quality_−ε1/ε2_at_633_nm": 0.98, "colour_CIELAB": {"L*": 91, "a*": 0, "b*": 0, "C*": 0}, "sunlight_absorbed_by_an_opaque_piece_percent": 21, "daylight_through_a_10_nm_film_percent": 13, "width_of_hyperbolic_range_eV": 0.0, "absorption_of_a_small_sphere_in_water_um2_per_um3": {"400 to 700 nm": 7.5, "700 to 1350 nm": 2.1}, "mean_interband_ε2_from_800_to_2500_nm": 72}, "ground_state": {"method": "r²SCAN", "program": "dft", "energy_above_hull_meV_per_atom": 101, "magnetic_order": "none"}, "notes_on_the_results": {"notes": ["The free electrons' plasma energy is 6.22 eV (6.4 along b, 6.4 perpendicular to the bc plane and 5.8 along c). With the transitions between bands, the lowest plasmon lies at 11.81 eV, where the mean ε₁ rises through zero and ε₂, with the free electrons' part, is 1.0.", "The mean ε₂ of the transitions between bands is already over 1 at 0.3 eV, the lowest energy that is looked at, so no onset is given. A clear window, in which it stays under 1 just above the plasmon, is looked for only where the plasmon lies under 5 eV.", "At 633 nm, by axis, ε is −40 + 27i perpendicular to the ab plane, −27 + 34i along b and −20 + 29i along a. Depending on the polarisation, the reflectance runs from 74 to 85%, a contrast of 11 points.", "The absorption of a small sphere of it in water has no strong, clear peak between 0.5 and 5 eV, but rises to 187 μm² per μm³ by 5 eV. The sphere's plasmon needs ε₁ near −3.5 and a small ε₂."]}, "run_times": {"this_property": ["r²SCAN single point with independent-particle optics (12 atoms, 320 k-points, 80-point k-mesh for the optics, 133 bands, k·p interpolation between the k-points): 88 s on 16 vCPUs (AMD EPYC)."]}}